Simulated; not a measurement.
{"formula": "LaTaS4", "space_group": "I4_1/amd", "property": "dielectric response", "method": {"name": "r²SCAN perturbation theory for the field, and r²SCAN+rVV10 finite displacements for the vibrations, at 0 K", "program": "dft", "known_error": "In our tests against measurements, in r²SCAN, electronic permittivities over 5, in transition metals' compounds, were typically 16% too high (12 crystals)."}, "notes": ["The indices and the reflectance, at normal incidence, hold well below the gap and above the vibrations, and the polarisability is by Clausius and Mossotti's relation. A single permittivity is a mean over directions, and the single index and the reflectance follow from the mean electronic permittivity. The principal indices are listed lowest first, and the birefringence is their spread.", "Tensors have x along a and y in the plane of a and b, and a Born tensor is that of the atom at its site's listed position, with a row for each direction of the field.", "The listed frequencies are harmonic, at Γ and transverse, with each degenerate set given once, and a negative one is imaginary. Stability away from Γ wasn't calculated.", "The values leave out spin–orbit coupling.", "The remaining notes are on the crystal's structure and ground state.", "The gap in r²SCAN+rVV10 is typically 20 to 30% too narrow, by our tests."], "structure": {"origin_choice": 2, "cell": {"a": 9.308, "c": 7.774}, "sites": [["La", "4a", 0, 0.75, 0.125], ["Ta", "4b", 0, 0.25, 0.375], ["S", "16h", 0, 0.0616, 0.1924]], "relaxed_in": "r²SCAN+rVV10", "starting_structure": "a calculated one from the Alexandria database"}, "values": {"static_permittivity": null, "electronic_permittivity": 5.74, "ionic_permittivity": null, "refractive_index": 2.4, "principal_refractive_indices": [2.309, 2.309, 2.559], "birefringence": 0.25, "reflectance_below_the_gap": 0.169, "electronic_polarisability_Å3_per_formula_unit": 24.6, "static_permittivity_tensor": null, "electronic_permittivity_tensor": [[5.33, 0, 0], [0, 5.33, 0], [0, 0, 6.55]], "born_charges_e": [{"site": "La", "mean": 4.55, "tensor": [[4.37, 0, 0], [0, 4.37, 0], [0, 0, 4.92]]}, {"site": "Ta", "mean": 3.65, "tensor": [[3.04, 0, 0], [0, 3.04, 0], [0, 0, 4.85]]}, {"site": "S", "mean": -2.05, "tensor": [[-0.48, 0, 0], [0, -3.23, -1.37], [0, -1.29, -2.44]]}], "infrared_active_frequencies_cm-1": [88, 115, 149, 160, 196, 420, 423], "permittivity_that_each_adds": null, "other_optical_frequencies_cm-1": [-45, 45, 54, 78, 81, 110, 127, 132, 134, 182, 201, 218, 227, 433, 447, 473, 482], "highest_polar_longitudinal_frequency_cm-1": 472}, "ground_state": {"method": "r²SCAN+rVV10", "program": "dft", "energy_above_hull_meV_per_atom": 68, "magnetic_order": "none"}, "notes_on_the_results": {"notes": ["The static permittivity is too unsure to count as a result. A vibration at Γ is imaginary, at 45i cm⁻¹, so in r²SCAN+rVV10 the crystal would distort, unless zero-point motion or heat holds it. The ions' response holds only at a minimum. Moving the atoms along the vibration at 45i cm⁻¹ would lower the space group to I-42d. As calculated, the static permittivity would be 10.4 in the plane of a and b and 13.0 along c, with a mean of 11.3.", "The lowest optical vibration's kinetic energy is 100% S, and the highest one's 100% S.", "The structure's symmetry forbids piezoelectricity."]}, "run_times": {"this_property": ["r²SCAN+rVV10 finite-difference Γ-point phonons with their ground state (12 atoms, 45 k-points): 42 s on 16 vCPUs (Intel Xeon).", "r²SCAN DFPT permittivity and Born charges with their ground state (12 atoms, 45 k-points, further k-points of its own for the field's response): 16 s on 16 vCPUs (AMD EPYC).", "Together these used 15 vCPU-minutes."]}}